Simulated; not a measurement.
{"formula": "NaY2AgS4", "space_group": "Imma", "property": "band gap", "method": {"name": "HSE06, without phonons or spin–orbit coupling, but for the values that name the coupling", "program": "dft", "known_error": "In our tests on 80 compounds of Cu or Ag, HSE06 missed the measured gap by 0.35 eV on average, and was usually too narrow."}, "notes": ["HSE06's band edges were sought on its k-mesh, at points where the ground state's bands lie at or near their edges, and where its own levels pointed to a narrower gap. So a place that symmetry doesn't fix is usually taken from those bands, and is only rough.", "Coordinates of k are in the reciprocal axes of the conventional cell."], "structure": {"cell": {"a": 7.854, "b": 7.988, "c": 11.247}, "sites": [["Na", "4c", 0.25, 0.25, 0.25], ["Ag", "4a", 0, 0, 0], ["Y", "4b", 0, 0, 0.5], ["Y", "4d", 0.25, 0.25, 0.75], ["S", "8h", 0, 0.0117, 0.7435], ["S", "8i", 0.2419, 0.25, 0.5054]], "relaxed_in": "r²SCAN", "starting_structure": "a calculated one from the Alexandria database"}, "values": {"band_gap_eV": 2.74, "gap_type": "indirect", "valence_top_at": "zone-boundary point k = (0.5, 0, 0.5)", "conduction_bottom_at": "Γ", "least_direct_gap_eV": 3.22, "least_direct_gap_at": "near k = (0.17, 0, 0.25)", "band_gap_with_spin_orbit_eV": 2.73}, "ground_state": {"method": "r²SCAN", "program": "dft", "energy_above_hull_meV_per_atom": 22, "band_gap_eV": 2.08, "magnetic_order": "none"}, "notes_on_the_results": {"notes": ["The gap with spin–orbit coupling is HSE06's, less the 0.01 eV that the coupling takes from the gap in r²SCAN on this structure."]}, "run_times": {"this_property": ["HSE06 single point with band energies (16 atoms, 3×3×3 k-mesh, bands at 6 k-points): 28 s on 16 vCPUs (Intel Xeon).", "r²SCAN+SOC single point with band energies (16 atoms, 3×3×3 k-mesh, with a search for the band edges over many further k-points): 13 s on 16 vCPUs (Intel Xeon).", "Together these used 11 vCPU-minutes.", "Of these, the runs added for a study of the band edges with spin–orbit coupling (methods run: r²SCAN+SOC) used 3.5 vCPU-minutes.", "A calculation may also rest on runs that weren't added for it."]}}